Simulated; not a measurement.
{"fragment": "CH2", "formula": "CH2", "covered_by": "PhEt*, 3 in the cell, or 1.7 a nm²", "abbreviations": {"PhEt": "ethylbenzene, C8H10"}, "face": "Mo(110)", "about": "Part of a network of reactions for the thermal atomic layer deposition of Mo on itself. The slab was cut from the crystal at rev-vdW-DF2's lattice (a = 3.149 Å), and is 6.7 Å thick, with its lowest 50% of atoms held. In rev-vdW-DF2's tests of this slab with Cl, CO and an adatom, a finer k-mesh than the energies' moved an energy of adsorption by up to 0.03 eV (1.5%), a wider cell (where the site was the same) by 0.02 eV (0.8%), and more held layers by 0.02 eV (0.9%), where the percentages are of those energies' mean size. ", "method": "Plane-wave PAW DFT in our DFT code. rev-vdW-DF2 made the structures and vibrations, from starts that learned potentials proposed, and r²SCAN+rVV10, optB88-vdW and RPBE are single points on those structures. optB88-vdW is close kin to rev-vdW-DF2, so their agreement shows little. RPBE has no dispersion, so it binds large fragments too weakly, to the slab and to each other. A star marks what is adsorbed. Energies are electronic, with no zero-point energy unless they say so. PET-MAD ran with D3 dispersion. The slab is Mo100, with its lowest 50 atoms held, in a cell of 1.75 nm² by 25 Å, with a dipole correction. Its k-mesh is 2×2 shifted for structures and 3×3 for energies, which are extrapolated from a Gaussian smearing of 0.2 eV. Each energy had a search for lower electronic states. rev-vdW-DF2's also tested for a magnet, and the other methods have spin only where it found one. In a bond or a structure the slab's atoms are marked (s) and the layer's (l), and z is from the slab's highest atom under the layer alone. Atoms count as bonded within 1.22 times the sum of their covalent radii plus 0.1 Å, and hollows of different stacking aren't told apart. Wavenumbers are with the slab held still, so by the reduced mass the stretch of a bond to one of its atoms is too low, by up to about half where that atom is much the lighter. The layer is held still too, so the stretch of a heavy atom's bond to one of its light atoms can be several times too low. The layer's copies are spectators, and whatever the equation names is added to them. Every structure has that same count, which stay whole on the slab but are arranged anew, and its energy is taken against the layer alone, as its own search arranged it, which needn't be the lowest way. What is added can squeeze the spectators into the rest of a small cell, which can cost more than on a wide face at this coverage. Only a metal atom that is added, bare or in a complex, may bond to spectators, and not if one of its ligands is their like. Any other bond to one counts as another species, and so as another step. Whether such a layer would form, or last at a process's temperature, isn't tested here.", "the_layer_alone_in_rev-vdW-DF2": {"copies_by_their_bonds": {"C to 1 Mo (×3); C to 2 Mo (×2); C to 3 Mo": 3}}, "known_errors": ["Against 9 binding energies of H, O and small molecules on Ru, Rh and Ir, derived from measurements, the mean absolute error was 0.33 eV (29% of the mean size) in rev-vdW-DF2, 0.49 (43%) in r²SCAN+rVV10, 0.33 (29%) in optB88-vdW and 0.29 (25%) in RPBE. In rev-vdW-DF2, all of them were too strong. RPBE's error is mostly that of NH₃ and two alkanes, which it binds too weakly or not at all. In rev-vdW-DF2, 7 differences between them of over 0.2 eV (0.61 on average) were 25% off, and 100% had the right sign. So rev-vdW-DF2 missed our pass mark (0.2 eV and 25%, with differences under 50% off and 85% right in sign). Trends between faces are barely tested. No measured case had a halogen, a precursor or a large ligand, or was on Mo or a compound.", "That check is of clean faces. Among spectators only two values were checked, water's binding among O on Ru and CO's barrier to burning among O on Rh (with 0.44 of a layer, against the measured 0.5), and the mean absolute error was 0.18 eV (20% of the mean size) in rev-vdW-DF2, 0.33 (37%) in r²SCAN+rVV10, 0.18 (21%) in optB88-vdW and 0.27 (30%) in RPBE. These are too few for a pass.", "A lower arrangement may exist. A fragment that is no step's reactant has seldom had such a start.", "Of 161 random states and tops on covered faces, a search twice as long from another seed found one lower by over 0.1 eV for 29 (18%), by 1.12 eV at most, and only a higher one for 25. It found one for 1 of the 2 that had none.", "In 14 random cases with no spin in the narrower cells, VASP's r²SCAN+rVV10 gave the saddles' heights over their two ends within 0.008 eV of this program's on average (1.0% of their mean size), and 0.04 eV at worst."], "search": "The learned potential PET-MAD relaxed 73 starts, and then 32 changes to the lowest. Some were set aside, as a spectator broke up (17 starts). Another learned potential relaxed the lowest again. DFT relaxed 4 of the proposed structures.", "reaction": "CH4(g) → CH2* + H2(g)", "its_energy_eV": {"covered": {"rev-vdW-DF2": 0.23, "r²SCAN+rVV10": 0.18, "optB88-vdW": 0.29, "RPBE": 0.81, "range": "0.63 eV, 167% of their mean size (0.11 eV without RPBE)", "signs": "agree"}, "clean": {"rev-vdW-DF2": 0.24, "r²SCAN+rVV10": 0.19, "optB88-vdW": 0.3, "RPBE": 0.71}}, "rise_from_the_clean_face_eV": {"rev-vdW-DF2": -0.01, "r²SCAN+rVV10": -0.01, "optB88-vdW": -0.01, "RPBE": 0.1, "range": "0.11 eV, of values near zero (0.00 eV without RPBE)", "signs": "too near zero to tell"}, "in_rev-vdW-DF2": {"bonded": "C to 3 Mo; H to 1 Mo", "bonded_on_the_clean_face": "C to 3 Mo; H to 1 Mo", "bonds_to_the_slab_Å": {"C1–Mo(s)": [2.19, 2.22, 2.32], "H2–Mo(s)": [2.0]}, "own_bonds_Å": {"C1–H2": 1.17, "C1–H3": 1.11}, "bader_charge_e": -0.85, "bader_charges_e": {"C1": -0.82, "H2": -0.06, "H3": 0.03}, "work_function_eV": {"the_layer_alone": 3.58, "with_it": 3.53}, "wavenumbers_cm-1": "169 321 352 473 606 648 1437 2282 2921", "to_the_nearest_spectators_Å": ["H3–H(l) 2.21", "H2–H(l) 2.44", "C1–H(l) 3.18"], "structure_Å": "C1 0.00 0.00 1.33; H2 1.04 0.39 1.69; H3 -0.42 -0.28 2.32; Mo(s) -0.59 -1.51 -0.14; Mo(s) -1.48 1.09 -0.08; Mo(s) 1.21 1.11 -0.17; H(l) -2.44 0.60 2.44; H(l) 1.76 2.41 2.85; H(l) 1.97 -2.18 2.56"}, "notes": ["Some of the clean face's values are from a cell of another width."], "run_times": ["a search for a fragment's layers with the learned potential PET-MAD (226 atoms): 3,383 s on 16 vCPUs (AMD EPYC).", "anneals by molecular dynamics, and relaxations with a learned potential, and not DFT (154 atoms): 136 s on one shared H100.", "relaxations with a learned potential, and not DFT, 2 runs (154 to 157 atoms): 2 s each on one shared H100.", "rev-vdW-DF2 relaxation of a slab in our DFT code, 9 runs (154 to 157 atoms): 256 to 789 s each on 16 vCPUs (AMD EPYC, Intel Xeon).", "a run of our DFT code that needed more memory (154 atoms): 186 s on 16 vCPUs (AMD EPYC).", "rev-vdW-DF2 single point on a slab in our DFT code, with a search for lower electronic states (154 atoms): 259 s on 32 vCPUs (AMD EPYC).", "a search for a fragment's poses with the learned potential PET-MAD (103 atoms): 98 s on 16 vCPUs (Intel Xeon).", "a search for a fragment's poses among spectators with the learned potential PET-MAD (157 atoms): 417 s on 16 vCPUs (AMD EPYC).", "rev-vdW-DF2 single point on a slab in our DFT code, with a search for lower electronic states, 3 runs (154 to 157 atoms): 61 to 554 s each on 16 vCPUs (AMD EPYC).", "r²SCAN+rVV10 single point on a slab in our DFT code, with a search for lower electronic states, 2 runs (154 to 157 atoms): 332 to 451 s each on 16 vCPUs (AMD EPYC, Intel Xeon).", "optB88-vdW single point on a slab in our DFT code, with a search for lower electronic states, 2 runs (154 to 157 atoms): 117 to 189 s each on 16 vCPUs (AMD EPYC, Intel Xeon).", "RPBE single point on a slab in our DFT code, with a search for lower electronic states, 2 runs (154 to 157 atoms): 88 to 153 s each on 16 vCPUs (AMD EPYC, Intel Xeon).", "rev-vdW-DF2 force constants of an adsorbate by finite differences in our DFT code (157 atoms): 805 s on 16 vCPUs (AMD EPYC)."]}